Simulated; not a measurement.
{"formula": "IrSbTe", "space_group": "P2_13", "property": "piezoelectric response", "method": {"name": "r²SCAN, from the Berry phases and stresses of strained cells, the Born charges and the vibrations at Γ, at 0 K", "program": "dft", "known_error": "In our tests of r²SCAN on three crystals like wurtzite, d₃₃ was 2 to 20% from the measured one, and a soft crystal's coefficients, or those whose electrons' and atoms' parts largely cancel, can be much further off."}, "notes": ["The coefficients are the independent ones of one domain, in Voigt's notation, with x along a and y in the plane of a and b. e is for a held strain, and d for a free crystal.", "The values leave out spin–orbit coupling."], "caution": "The crystal's structure or ground state is in some doubt; see the notes after the results.", "structure": {"cell": {"a": 6.448}, "sites": [["Ir", "4a", 0.0021, 0.0021, 0.0021], ["Sb", "4a", 0.6268, 0.6268, 0.6268], ["Te", "4a", 0.3749, 0.3749, 0.3749]], "relaxed_in": "r²SCAN", "starting_structure": "a calculated one from the Materials Project"}, "values": {"largest_longitudinal_e_C_per_m2": 0.16, "largest_longitudinal_d_pC_per_N": 1.1, "largest_shear_d_pC_per_N": 1.8, "size_of_hydrostatic_d_pC_per_N": 0.0, "largest_longitudinal_g_mV_m_per_N": 5.1, "largest_thickness_coupling_k2_percent": 0.1, "largest_shear_thickness_coupling_k2_percent": 0.1, "largest_clamped_film_e31f_C_per_m2": 0.17, "largest_harvesting_figure_GPa": 0.1, "e_C_per_m2": {"e14": 0.14}, "d_pC_per_N": {"d14": 1.8}, "elastic_constants_GPa": {"C11": 279, "C12": 61.2, "C44": 77.0}}, "ground_state": {"method": "r²SCAN", "program": "dft", "energy_above_hull_meV_per_atom": 0, "magnetic_order": "none"}, "notes_on_the_results": {"notes": ["The longitudinal e is largest in size along [111], at +0.16 C/m². Of that, +0.05 comes from the electrons with the atoms held, and +0.11 from the atoms' shifts, to which the vibration at 161 cm⁻¹ (66% Te and 33% Sb, by kinetic energy) gives +0.09.", "A plate's most nearly longitudinal thickness vibration has a coupling k² of up to 0.1%, with the plate's normal along [111]. Along it, the static permittivity with the cell held is 23.3, and the stiffness against stretching is 237 GPa. A shear thickness vibration's k² is up to 0.1%, with the normal along (x, y, z) = (0.71, 0.00, 0.71). Its motion is along (x, y, z) = (0.00, 1.00, 0.00), with an e of 0.14 C/m² in size and a stiffness at zero field of 77.0 GPa. The static permittivity along that normal is 23.3.", "In a film that its substrate holds in the plane, the transverse coefficient e₃₁,f, which is the charge on its faces for a stretch in the plane, is up to 0.17 C/m² in size, with the film's normal along (x, y, z) = (0.39, 0.39, 0.84). With that normal, e₃₁,f is −0.17 C/m² for a stretch along (x, y, z) = (0.71, −0.71, 0.00), against −0.03 for one across that. Of the −0.17, −0.05 comes from the electrons with the atoms held, and −0.12 from the atoms' shifts, to which the vibration at 161 cm⁻¹ (66% Te and 33% Sb, by kinetic energy) gives −0.09. The harvesting figure e₃₁,f²/ε is up to 0.1 GPa, with the normal along (x, y, z) = (0.39, 0.39, 0.84), where the film's relative permittivity is 23.4.", "In size, the largest longitudinal d is 1.1 pC/N, along [111]. The largest voltage coefficient g of a plate with electrodes on its faces, which is d over the free crystal's permittivity, both along its normal, is 5.1 mV m/N, along [111]. The largest shear coefficient of any cut is 1.8 pC/N in size, with the field along [001], and the shear in the plane normal to the field. The crystal isn't polar, so an equal pressure on all sides gives no polarisation.", "The remaining notes are on the crystal's structure and ground state.", "Without spin–orbit coupling, a narrow gap in r²SCAN of a compound of Sb, Te, Hg or Tl can be too wide as well as too narrow."]}, "run_times": {"this_property": ["r²SCAN DFPT Γ-point phonons, permittivity and Born charges with their ground state (12 atoms, 5×5×5 k-mesh, 5×5×5 k-mesh for the density and further k-points of its own for the field's response): 53 s on 16 vCPUs (AMD EPYC).", "r²SCAN single point with Berry-phase polarisation, 3 runs (12 atoms, 5×5×5 k-mesh): 44 to 85 s each on 4 vCPUs (Intel Xeon), summing to 3.5 min.", "Together these used 28 vCPU-minutes."]}}